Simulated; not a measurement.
{"formula": "Cu2Ga2Te3S", "space_group": "C2", "property": "point defect", "of": {"defect": "Mg on Ga's site"}, "method": {"name": "HSE06 supercell at one k-point, with the atoms held where r²SCAN+rVV10 left them after a search in PBEsol, and corrected for its size", "program": "VASP 6.6.1, with our DFT code for the band gap and the permittivities, and pydefect 0.10.1 for the correction", "known_error": "Only two deep acceptors' levels were checked, which were 0.06 and 0.13 eV deeper than measured."}, "notes": ["Charges from +1 to −1 were calculated, in a supercell of 48 atoms whose images lie 10.9 Å apart. There, at one mean-value k-point, away from Γ, VASP relaxed eight defect structures with PBEsol, and then, with r²SCAN+rVV10, the best at each charge that the defect held. A relaxation stops, often at its first step in the second functional, once it is predicted to gain under 4 meV more in the first or 8 meV in the second, and that gain is counted. One that runs out of steps may have up to 50 meV left. The size correction (after Kumagai and Oba) uses a static permittivity of 12.4 to 13.4 by axis.", "Only the nearest neighbours are listed, so longer bonds may be left out.", "A shallow level's depth isn't the hybrid's own, since the model takes its mass and permittivity from the study in r²SCAN.", "The remaining notes are on the crystal's structure and ground state.", "r²SCAN+rVV10 puts Cu's and Ag's filled d levels too high, so such a compound's gap is typically 0.6 to 1.1 eV too narrow, and can close."], "caution": "Some of these results are doubtful; see the notes after them.", "structure": {"cell": {"a": 12.885, "b": 5.837, "c": 5.816, "beta": 116.17}, "sites": [["Cu", "4c", 0.113, 0, 0.8357], ["Ga", "4c", 0.1194, 0.4545, 0.3866], ["Te", "2a", 0, 0.7312, 0], ["Te", "4c", 0.2495, 0.7221, 0.7656], ["S", "2b", 0, 0.2252, 0.5]], "relaxed_in": "r²SCAN+rVV10", "starting_structure": "a calculated one, made by putting other elements into a structure from the Materials Project or the Crystallography Open Database and relaxing it with the learned potential PET-OMat"}, "values": {"host_band_gap_eV": 1.48, "stable_charges": [0, -1], "transition_levels": [{"charges": "0/-1", "above_valence_band_eV": 0.04, "below_conduction_band_eV": 1.44, "kind": "shallow acceptor"}]}, "ground_state": {"method": "r²SCAN+rVV10", "program": "our DFT code", "energy_above_hull_meV_per_atom": 29, "magnetic_order": "none"}, "notes_on_the_results": {"notes": ["VASP then ran HSE06 on two of the defect's structures and on the perfect cell, with the atoms held. Those are the states that were stable in r²SCAN or might become so, and the hybrid hasn't tested any other charge. The valence-band top is the perfect cell's highest level, moved by r²SCAN's step from its k-point to the true top, and the gap of 1.5 eV is HSE06's by our DFT code. These values leave out spin–orbit coupling, which narrows the ground state's gap by 0.09 eV.", "As the Fermi level rises through the gap, the defect's charge goes from 0 to −1. (0/−1) is shallow: no deeper state of its hole was found, and a hydrogen-like model with a calculated band mass of 0.44 free-electron masses binds it by roughly 0.036 eV. No positive state was found to be stable in the gap.", "Counting from the valence-band top, the study from r²SCAN+rVV10's energies, in the same gap, has (0/−1) shallow, about 0.036 eV from the valence-band top by a hydrogen-like model.", "At a charge of −1, it has 1 S at 2.39 Å and 3 Te at 2.71 to 2.74 Å, where Ga had 1 S at 2.34 Å and 3 Te at 2.61 to 2.64 Å.", "In HSE06 some of the charge is in a band at a charge of 0, so that state is left out.", "These further numbers aren't settled. A state at a charge of 0 isn't counted, since some of the charge is in a band. If it is counted, then by HSE06's own states, at 0 and −1, (0/−1) lies 0.11 eV above the valence-band top. The energy of so spread a hole depends on the cell. At its one k-point, the perfect crystal's highest filled level lies 0.17 eV below the valence-band top, and the hole gains up to 0.11 eV by exchange with itself."]}, "run_times": {"this_property": ["Our DFT code, r²SCAN single point, 2 runs (8 atoms): 10 s (48 k-points) and 20 s (200 k-points) on 4 vCPUs (AMD EPYC).", "Our DFT code, r²SCAN single point with band energies, 2 runs (8 atoms): 8 s (5×5×5 k-mesh, bands at 4 k-points) and 17 s (135 k-points, bands at 179 k-points) on 16 vCPUs.", "Our DFT code, r²SCAN single point with band energies (8 atoms, 135 k-points, bands at 5 k-points): 18 s on 4 vCPUs (AMD EPYC).", "Our DFT code, HSE06 single point with band energies (8 atoms, 75 k-points, bands at 2 k-points): 91 s on 16 vCPUs (AMD EPYC).", "Our DFT code, r²SCAN DFPT Γ-point phonons, permittivity and Born charges with their ground state (8 atoms, 135 k-points, 320-point k-mesh for the density and further k-points of its own for the field's response): 5.6 min on 4 vCPUs (AMD EPYC 9R45).", "pydefect, finite-size charge corrections, 8 runs: 2 s each on 4 vCPUs, summing to 16 s.", "Its runs, timed or not, include those on the perfect crystal, and the semilocal search for the defect's structures."]}}